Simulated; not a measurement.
{"material": "K(110) on ZrO₂(001) (tetragonal zirconia structure)", "family": "metal films on oxides and halides", "design": {"metal": "K(110)", "substrate": "t-ZrO2(001)"}, "interface": "K(110) on ZrO₂(001) (tetragonal zirconia structure)", "metal_structure": "bcc", "model": "A clean film on a clean face, at 0 K. It is strained to a common cell with at least six of its atoms to a layer, and never to a smaller one or a multiple of that, even where the two lattices match, so it usually meets the face at many different sites. The work of adhesion is the work to part them, or twice the metal's surface energy if that is less. The contact angle follows from it by the Young–Dupré equation.", "method": "r²SCAN+rVV10 with PAW at 450 eV, in the DFT code. The learned potential PET-MAD searched for the face's reconstruction and the film's placing, and DFT relaxed the lowest that it found, with the ceramic's lower half held and the film's outer layers rigid. There is no dipole correction. Each material's crystal and surface energy, and an insulator's band edges, were calculated once beforehand, and aren't among this design's timed runs.", "check_against_measurements": {"summary": "The work of adhesion was compared with published wetting, mostly read at second hand (Harding 1970, Ogino 1973, Li 1992, Gladkikh 2015, and others). Nearly all is of liquid drops, whose works were divided by 0.78, the median ratio of the liquids' measured tensions to the calculated surface energies. On 46 pairs, changes were 0.73 J/m² off, against 0.84 for predicting none, but changes of substrate alone were no better than predicting none, and Fe, Co and Ni on silica came out about 1 J/m² too low. So the least change is supported only for a change of metal. A single contact angle, fitted to all pairs, does better, at 0.60. Pairs that reacted in the laboratory were left out, though some are allowed here, such as Ti on MgO. The angle was not scored, and the height and the barrier are unchecked. Three pairs that were found later, on Y₂O₃ and BaTiO₃, were missed by 0.4 to 0.6 J/m², and leave those figures nearly as they are. Only 16 of the listed crystals were compared, so the rest are unchecked, as are films of Sb, Bi and compounds.", "properties": {"work of adhesion": {"bar": "missed, with an error in a change of 0.73 J/m² where at most 0.45 was allowed, and 73% of signs right where 80% were needed", "least_change_taken_as_resolved": "0.8 J/m²"}}, "failed": {"a work of adhesion's change between two substrates": "an error in a change of 0.68 J/m², against a bar of 0.45 and 0.60 for predicting no change"}}, "warnings": ["A barrier below about 1 eV may be no barrier at all, since r²SCAN's Fermi level stops near its own conduction edge, which lies up to 0.8 eV below HSE06's."], "caution": "Some of these results are doubtful; see the notes after them.", "work_of_adhesion_J_per_m2": 0.26, "work_to_part_J_per_m2": 0.59, "work_to_part_before_sides_relax_J_per_m2": 0.72, "work_to_part_by_PET_MAD_J_per_m2": 0.79, "given_back_as_sides_relax_J_per_m2": {"film": 0.04, "ceramic": 0.09}, "contact_angle_degrees": 0, "metal_surface_energy_J_per_m2": 0.13, "ceramic_surface_energy_mean_of_both_faces_J_per_m2": 1.67, "first_layer_above_highest_ceramic_atom_angstrom": 2.05, "first_layer_to_nearest_ceramic_atom": {"K–O": {"least_angstrom": 2.66, "mean_angstrom": 2.72, "film_atoms": 6, "film_atoms_near_the_least": 6, "near_means_within_angstrom": 0.35}, "K–Zr": {"least_angstrom": 3.74, "mean_angstrom": 3.84, "film_atoms": 6, "film_atoms_near_the_least": 6, "near_means_within_angstrom": 0.35}}, "in_the_top_angstrom_of_a_cell_of_the_bare_face": "1 O and 1 Zr", "area_angstrom2": 116.2, "film_principal_strains": [0.0379, -0.0609], "angle_as_laid_between_film_shortest_in_plane_bond_and_face_shortest_repeat_degrees": 33.7, "k_mesh": [3, 3, 1], "electron_barrier_with_HSE06_edges_eV": 0.43, "ceramic_HSE06_gap_on_its_mesh_eV": 5.71, "barrier_range_over_the_middle_atoms_eV": 0.16, "barrier_definition": "The bulk's HSE06 conduction edge, lined up on the electrostatic potential at the slab's middle atoms, less the slab's r²SCAN+rVV10 Fermi level. The range is the span of those atoms' line-ups. That span is between single sites of a thin, relaxed slab, and isn't the mean's error. In 173 test designs the innermost atoms alone moved the mean by at most about 0.25 eV.", "bulk_HSE06_and_r2SCAN_edges_seconds_on_16_CPUs": 43, "structure_relaxed_by_PET_MAD": {"cell_angstrom": [[-10.78, 0.0, 0.0], [-3.593, -10.78, 0.0], [0.0, 0.0, 34.424]], "elements": ["O", "O", "O", "O", "O", "O", "O", "O", "O", "Zr", "Zr", "Zr", "Zr", "Zr", "Zr", "Zr", "Zr", "Zr", "O", "O", "O", "O", "O", "O", "O", "O", "O", "O", "O", "O", "O", "O", "O", "O", "O", "O", "Zr", "Zr", "Zr", "Zr", "Zr", "Zr", "Zr", "Zr", "Zr", "O", "O", "O", "O", "O", "O", "O", "O", "O", "O", "O", "O", "O", "O", "O", "O", "O", "O", "Zr", "Zr", "Zr", "Zr", "Zr", "Zr", "Zr", "Zr", "Zr", "O", "O", "O", "O", "O", "O", "O", "O", "O", "O", "O", "O", "O", "O", "O", "O", "O", "O", "Zr", "Zr", "Zr", "Zr", "Zr", "Zr", "Zr", "Zr", "Zr", "O", "O", "O", "O", "O", "O", "O", "O", "O", "K", "K", "K", "K", "K", "K", "K", "K", "K", "K", "K", "K", "K", "K", "K", "K", "K", "K", "K", "K", "K", "K", "K", "K"], "positions_angstrom": [[-9.019, -7.189, 5.5], [-9.019, -3.595, 5.5], [-5.426, -7.189, 5.5], [-5.426, -3.595, 5.5], [-5.426, -0.002, 5.5], [-12.613, -7.189, 5.5], [-1.832, -3.595, 5.5], [-1.832, -0.002, 5.5], [-9.019, -0.002, 5.5], [-10.818, -7.189, 6.444], [-10.818, -3.595, 6.444], [-7.224, -7.189, 6.444], [-7.224, -3.595, 6.444], [-7.224, -0.002, 6.444], [-3.631, -7.189, 6.444], [-3.631, -3.595, 6.444], [-3.631, -0.002, 6.444], [-0.037, -0.002, 6.444], [-10.811, -5.392, 7.387], [-10.811, -1.798, 7.387], [-7.218, -5.392, 7.387], [-7.218, -1.798, 7.387], [-10.811, -8.985, 7.387], [-3.624, -5.392, 7.387], [-3.624, -1.798, 7.387], [-7.218, -8.985, 7.387], [-3.624, -8.985, 7.387], [-9.006, -7.188, 8.101], [-9.006, -3.595, 8.101], [-5.412, -7.188, 8.101], [-5.412, -3.595, 8.101], [-5.412, -0.001, 8.101], [-12.599, -7.188, 8.101], [-1.818, -3.595, 8.101], [-1.818, -0.001, 8.101], [-9.006, -0.001, 8.101], [-8.983, -5.391, 9.085], [-8.983, -1.798, 9.085], [-5.389, -5.391, 9.085], [-5.389, -1.798, 9.085], [-8.983, -8.985, 9.085], [-12.576, -5.391, 9.085], [-1.796, -1.798, 9.085], [-5.389, -8.985, 9.085], [-12.576, -8.985, 9.085], [-10.78, -5.39, 10.118], [-10.78, -1.797, 10.118], [-7.187, -5.39, 10.118], [-7.187, -1.797, 10.118], [-10.78, -8.984, 10.118], [-3.594, -5.39, 10.118], [-3.594, -1.797, 10.118], [-7.187, -8.984, 10.118], [-3.594, -8.984, 10.118], [-8.998, -7.188, 10.781], [-8.992, -3.592, 10.76], [-5.402, -7.19, 10.767], [-5.407, -3.593, 10.775], [-5.399, 0.004, 10.759], [-12.587, -7.185, 10.762], [-1.809, -3.597, 10.763], [-1.81, 0.006, 10.774], [-8.998, 0.002, 10.775], [-10.786, -7.191, 11.699], [-10.777, -3.596, 11.679], [-7.185, -7.196, 11.693], [-7.192, -3.598, 11.698], [-7.182, -0.007, 11.683], [-3.592, -7.192, 11.684], [-3.592, -3.599, 11.687], [-3.597, 0.005, 11.694], [-10.783, -0.003, 11.697], [-11.002, -5.383, 12.74], [-11.044, -1.808, 12.723], [-7.419, -5.398, 12.744], [-7.423, -1.797, 12.743], [-10.992, -8.996, 12.741], [-3.848, -5.401, 12.73], [-3.833, -1.798, 12.725], [-7.403, -8.988, 12.756], [-3.789, -8.983, 12.747], [-9.269, -7.189, 13.511], [-9.225, -3.584, 13.472], [-5.668, -7.2, 13.483], [-5.65, -3.597, 13.506], [-5.649, -0.008, 13.466], [-12.815, -7.18, 13.47], [-2.085, -3.605, 13.484], [-2.046, 0.005, 13.505], [-9.273, -0.022, 13.508], [-9.094, -5.379, 14.329], [-9.032, -1.807, 14.355], [-5.483, -5.405, 14.324], [-5.436, -1.793, 14.324], [-9.237, -9.0, 14.335], [-1.89, -5.39, 14.336], [-1.845, -1.808, 14.321], [-5.623, -8.982, 14.361], [-12.824, -8.984, 14.323], [-10.911, -5.315, 15.394], [-10.885, -1.866, 15.387], [-7.33, -5.385, 15.424], [-7.274, -1.804, 15.426], [-11.03, -9.035, 15.39], [-3.729, -5.441, 15.384], [-3.69, -1.755, 15.379], [-7.44, -8.984, 15.428], [-3.821, -8.904, 15.392], [-11.373, -10.429, 17.717], [-14.573, -14.325, 17.58], [-17.963, -17.816, 17.583], [-17.8, -11.135, 17.635], [-20.999, -14.348, 17.569], [-11.635, -18.041, 17.592], [-9.0, -10.318, 21.582], [-12.134, -13.733, 21.523], [-14.974, -17.588, 21.141], [-14.699, -10.375, 21.078], [-17.644, -14.136, 21.144], [-20.552, -17.431, 21.526], [-11.828, -10.325, 25.175], [-14.823, -13.919, 25.175], [-17.817, -17.512, 25.175], [-17.218, -10.325, 25.175], [-20.213, -13.919, 25.175], [-12.427, -17.512, 25.175], [-9.133, -10.325, 28.924], [-12.128, -13.919, 28.924], [-15.122, -17.512, 28.924], [-14.523, -10.325, 28.924], [-17.518, -13.919, 28.924], [-20.512, -17.512, 28.924]]}, "structure_relaxed_by_DFT": {"cell_angstrom": [[-10.78, 0.0, 0.0], [-3.593, -10.78, 0.0], [0.0, 0.0, 34.424]], "elements": ["O", "O", "O", "O", "O", "O", "O", "O", "O", "Zr", "Zr", "Zr", "Zr", "Zr", "Zr", "Zr", "Zr", "Zr", "O", "O", "O", "O", "O", "O", "O", "O", "O", "O", "O", "O", "O", "O", "O", "O", "O", "O", "Zr", "Zr", "Zr", "Zr", "Zr", "Zr", "Zr", "Zr", "Zr", "O", "O", "O", "O", "O", "O", "O", "O", "O", "O", "O", "O", "O", "O", "O", "O", "O", "O", "Zr", "Zr", "Zr", "Zr", "Zr", "Zr", "Zr", "Zr", "Zr", "O", "O", "O", "O", "O", "O", "O", "O", "O", "O", "O", "O", "O", "O", "O", "O", "O", "O", "Zr", "Zr", "Zr", "Zr", "Zr", "Zr", "Zr", "Zr", "Zr", "O", "O", "O", "O", "O", "O", "O", "O", "O", "K", "K", "K", "K", "K", "K", "K", "K", "K", "K", "K", "K", "K", "K", "K", "K", "K", "K", "K", "K", "K", "K", "K", "K"], "positions_angstrom": [[-9.019, -7.189, 5.5], [-9.019, -3.595, 5.5], [-5.426, -7.189, 5.5], [-5.426, -3.595, 5.5], [-5.426, -0.002, 5.5], [-12.613, -7.189, 5.5], [-1.832, -3.595, 5.5], [-1.832, -0.002, 5.5], [-9.019, -0.002, 5.5], [-10.818, -7.189, 6.444], [-10.818, -3.595, 6.444], [-7.224, -7.189, 6.444], [-7.224, -3.595, 6.444], [-7.224, -0.002, 6.444], [-3.631, -7.189, 6.444], [-3.631, -3.595, 6.444], [-3.631, -0.002, 6.444], [-0.037, -0.002, 6.444], [-10.811, -5.392, 7.387], [-10.811, -1.798, 7.387], [-7.218, -5.392, 7.387], [-7.218, -1.798, 7.387], [-10.811, -8.985, 7.387], [-3.624, -5.392, 7.387], [-3.624, -1.798, 7.387], [-7.218, -8.985, 7.387], [-3.624, -8.985, 7.387], [-9.006, -7.188, 8.101], [-9.006, -3.595, 8.101], [-5.412, -7.188, 8.101], [-5.412, -3.595, 8.101], [-5.412, -0.001, 8.101], [-12.599, -7.188, 8.101], [-1.818, -3.595, 8.101], [-1.818, -0.001, 8.101], [-9.006, -0.001, 8.101], [-8.983, -5.391, 9.085], [-8.983, -1.798, 9.085], [-5.389, -5.391, 9.085], [-5.389, -1.798, 9.085], [-8.983, -8.985, 9.085], [-12.576, -5.391, 9.085], [-1.796, -1.798, 9.085], [-5.389, -8.985, 9.085], [-12.576, -8.985, 9.085], [-10.78, -5.39, 10.118], [-10.78, -1.797, 10.118], [-7.187, -5.39, 10.118], [-7.187, -1.797, 10.118], [-10.78, -8.984, 10.118], [-3.594, -5.39, 10.118], [-3.594, -1.797, 10.118], [-7.187, -8.984, 10.118], [-3.594, -8.984, 10.118], [-8.986, -7.186, 10.748], [-8.983, -3.59, 10.722], [-5.395, -7.186, 10.723], [-5.397, -3.591, 10.745], [-5.392, 0.002, 10.72], [-12.577, -7.182, 10.723], [-1.802, -3.594, 10.722], [-1.8, 0.005, 10.736], [-8.986, -0.002, 10.737], [-10.782, -7.181, 11.734], [-10.779, -3.586, 11.71], [-7.177, -7.177, 11.73], [-7.192, -3.585, 11.736], [-7.178, -0.003, 11.719], [-3.59, -7.176, 11.712], [-3.591, -3.583, 11.728], [-3.596, 0.022, 11.725], [-10.779, 0.008, 11.73], [-10.801, -5.374, 12.714], [-10.851, -1.796, 12.708], [-7.225, -5.384, 12.732], [-7.225, -1.79, 12.728], [-10.82, -8.99, 12.714], [-3.645, -5.388, 12.714], [-3.634, -1.778, 12.712], [-7.225, -8.97, 12.731], [-3.601, -8.969, 12.709], [-9.063, -7.182, 13.453], [-9.021, -3.576, 13.378], [-5.446, -7.187, 13.383], [-5.422, -3.581, 13.446], [-5.438, 0.009, 13.376], [-12.605, -7.169, 13.379], [-1.866, -3.594, 13.384], [-1.831, 0.032, 13.421], [-9.062, -0.013, 13.428], [-9.05, -5.358, 14.343], [-8.989, -1.814, 14.362], [-5.431, -5.402, 14.344], [-5.372, -1.764, 14.347], [-9.103, -8.999, 14.35], [-1.85, -5.382, 14.326], [-1.79, -1.787, 14.308], [-5.486, -8.951, 14.363], [-12.682, -8.974, 14.308], [-10.852, -5.322, 15.354], [-10.813, -1.849, 15.353], [-7.236, -5.382, 15.388], [-7.194, -1.778, 15.395], [-10.898, -9.016, 15.352], [-3.625, -5.44, 15.353], [-3.576, -1.746, 15.35], [-7.279, -8.978, 15.397], [-3.66, -8.908, 15.353], [-11.291, -10.594, 17.47], [-14.601, -14.361, 17.45], [-17.881, -17.959, 17.436], [-17.618, -10.94, 17.457], [-20.921, -14.346, 17.423], [-11.568, -17.973, 17.427], [-9.088, -10.431, 21.416], [-12.163, -13.926, 21.398], [-14.982, -17.61, 21.149], [-14.586, -10.386, 21.146], [-17.607, -14.102, 21.179], [-20.528, -17.562, 21.414], [-11.837, -10.328, 25.119], [-14.832, -13.922, 25.119], [-17.826, -17.516, 25.119], [-17.228, -10.328, 25.119], [-20.222, -13.922, 25.119], [-12.436, -17.516, 25.119], [-9.142, -10.328, 28.868], [-12.137, -13.922, 28.868], [-15.131, -17.515, 28.868], [-14.532, -10.328, 28.868], [-17.527, -13.922, 28.868], [-20.522, -17.515, 28.868]]}, "work_of_adhesion_is_capped": "The calculated work to part is larger than the metal's own work of cohesion, so the work of adhesion is the latter. The work to part is the interface's, and a margin of under about 0.1 J/m² doesn't settle which would break first.", "notes_on_the_results": {"warnings": ["The first layer's atoms have moved sideways against one another by 0.5 Å in rms, so that layer has turned or rearranged under the rest of the film, and the results are for that structure. In PET-MAD this placing takes 0.79 J/m² to part, against a median of 0.79 for all 16."]}, "run_times": ["search of a film's placings with PET-MAD (132 atoms): 129 s on 16 vCPUs (AMD EPYC).", "r²SCAN+rVV10 relaxation of a slab, 5 runs (24 to 132 atoms): 27 to 1,083 s each on 16 vCPUs (AMD EPYC, Intel Xeon).", "r²SCAN+rVV10 levels of a slab (132 atoms): 153 s on 16 vCPUs (AMD EPYC)."]}